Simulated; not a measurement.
{"formula": "KLi2CuI4", "space_group": "I-42m", "property": "electric field gradients and quadrupole couplings", "method": {"name": "r²SCAN+rVV10", "program": "dft", "known_error": "In our tests on 74 crystals, 83 quadrupole couplings of various elements lay typically 10% from the measured ones, and within 25% four times in five, though small ones can be far off."}, "notes": ["The gradients are for atoms at rest. Vzz is the tensor's principal value of largest size. A coupling is the size of eQVzz/h, for the isotope's tabulated quadrupole moment Q (Stone, IAEA, INDC(NDS)-0833, 2021).", "Spin–orbit coupling is left out, which can move the gradients at and beside I. In our tests it moved some heavy elements' by next to nothing, and Bi's in Bi₂Se₃ by over half.", "The remaining notes are on the crystal's structure and ground state.", "r²SCAN binds monovalent Cu in halides too weakly against divalent Cu and the metal, by 0.3 to 0.5 eV for each Cu atom in our tests against measurement. So it makes the real CuCl, CuBr and CuI unstable, and halides with less Cu too stable.", "r²SCAN+rVV10 puts Cu's and Ag's filled d levels too high, so such a compound's gap is typically 1 to 2 eV too narrow, and can close."], "structure": {"cell": {"a": 7.547, "c": 9.005}, "sites": [["K", "2a", 0, 0, 0], ["Li", "4d", 0, 0.5, 0.25], ["Cu", "2b", 0, 0, 0.5], ["I", "8i", 0.2038, 0.2038, 0.342]], "relaxed_in": "r²SCAN+rVV10", "starting_structure": "a calculated one from the Alexandria database"}, "values": {"sites": {"K": {"Vzz_1e21_V_per_m2": 0.34, "asymmetry": 0.0, "isotope": "39K", "quadrupole_coupling_size_MHz": 0.49, "highest_NQR_line_MHz": 0.245}, "Li": {"Vzz_1e21_V_per_m2": 0.138, "asymmetry": 0.0, "isotope": "7Li", "quadrupole_coupling_size_MHz": 0.133, "highest_NQR_line_MHz": 0.067}, "Cu": {"Vzz_1e21_V_per_m2": 0.48, "asymmetry": 0.0, "Vzz_axis": "along c", "isotope": "63Cu", "quadrupole_coupling_size_MHz": 2.57, "highest_NQR_line_MHz": 1.29}, "I": {"Vzz_1e21_V_per_m2": -12.2, "asymmetry": 0.41, "isotope": "127I", "quadrupole_coupling_size_MHz": 202, "highest_NQR_line_MHz": 58.8}}}, "ground_state": {"method": "r²SCAN+rVV10", "program": "dft", "energy_above_hull_meV_per_atom": 52, "magnetic_order": "none"}, "notes_on_the_results": {"notes": ["By Löwdin's projections, Cu's d orbitals hold 9.93 electrons, and dxy + dx²−y² − (dxz + dyz)/2 − dz² is 0.00, with z along the axis of Vzz. These counts move charge from anions to cations, so they compare only between sites with like neighbours, and to about 0.03 electron. A positive imbalance makes Vzz more positive, but uneven p orbitals, which aren't counted, often outweigh it."]}, "run_times": {"this_property": ["r²SCAN+rVV10 single point with electric field gradients (8 atoms, 144 k-points): 34 s on 4 vCPUs (Intel Xeon).", "r²SCAN+rVV10 single point (8 atoms, 144 k-points): 41 s on 4 vCPUs (Intel Xeon).", "Together these used 5.0 vCPU-minutes."]}}